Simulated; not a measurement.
{"title": "Diffusion of Zr through Nb₂N, by Nb vacancies", "series": ["Guests in Nb₂N, on the Nb site", "Zr in conducting nitrides, on a metal's site"], "method": "Plane-wave PAW DFT in our DFT code, in a neutral periodic cell of the ideal crystal, of fixed size, at 0 K, with no zero-point energy or spin–orbit coupling. The learned potential PET-OMat-S 1.0 proposed starting structures, and gives none of the values. r²SCAN relaxed them with quicker settings: a 2×2×2 k-mesh, a smearing of 0.2 eV, coarser grids, larger cores for a host's late metals, and plane waves that fade out around 390 eV. r²SCAN's energies are single points at those structures, on a 6×6×6 mesh (interpolated from a coarser one) with that cutoff at 510 eV and a search for lower electronic and magnetic states, and are extrapolated from a smearing of 0.1 eV to none. PBEsol, RPBE and optB86b-vdW gave single points on the coarse mesh, with spin only where r²SCAN has moments and with those structures stretched to each one's own lattice, and take r²SCAN's correction for the mesh.", "search": "The potential found 32 forms and tried 122 paths between them. r²SCAN then made 18 relaxations, screened the saddles that could matter by single points, and made 14 climbing-image elastic bands, from bent starts. No saddle's vibrations were calculated. The search allows one vacancy, within 5.5 Å of the guest, and at most one host atom on a wrong site, so it leaves out clusters of vacancies. This is diffusion through the perfect lattice, while in a real film grain boundaries are often much faster.", "definitions": "The migration barrier is the highest saddle of the lowest path found on which the guest can travel without end, over the defect's lowest form. The pair has to travel as a whole, so the vacancy must also get round the guest, or leave it and come back. A binding energy is positive where the two attract. The activation energies are the highest saddle over the lone guest on its site, with and without the cost of making the vacancy, and hold at low temperature while few guests are paired. But where a vacancy costs less than the binding energy, most guests on these sites are paired in equilibrium, so the one with equilibrium vacancies counts from the pair, and equals the migration barrier. Clusters aren't allowed for. A guest that prefers another sort of site has to pay that difference too. A removed host atom goes to a reservoir at either of two limits. Each is where the host meets that pure element (body-centred cubic Nb; N₂ gas) or, if that comes first, where the other element's vacancies cost nothing. Each method has its own limits, which are named as in r²SCAN. These are outer bounds, which ignore antisites, the host's other compounds and any that the guest would form. A relaxation volume is by how much the defect would swell the crystal at a fixed shape (which the bulk modulus also assumes), and directions are on the conventional cell's three axes.", "known_errors": "Against measurements, the main method's activation energies with equilibrium vacancies, taken at a pure element's chemical potential or midway between the two and not at these records' narrower limits, were 51% off on average (2.25 eV, and at worst 101% too high, for Mo in MoSi₂) for 10 cases in TiC, ZrC, NbC, NiAl, MoSi₂, TiSi₂, CoSi₂ and TiN, and 9 were too high. That misses our mark for the values. The other functionals erred alike. The cell's size and the search's limits explain a part. The rest, which wasn't tested, is probably that real samples are off stoichiometry, and diffuse by clusters of defects or along boundaries. So diffusion in a real film may be many decades faster. The barrier wasn't checked apart from the other terms. In tests, a final mesh 1.6 times as dense moved 9 barriers by 0.01 eV on average (0.4% of their size, and 0.03 eV at most), and 21 vacancies' formation energies by 0.03 eV on average (1.4% of their size, and 0.13 eV at most). Cells of twice the size moved 14 barriers by 0.09 eV on average (3.0% of their size, and 0.39 eV at most), and 12 vacancies' formation energies by 0.07 eV on average (2.3% of their size, and 0.29 eV at most). VASP in our DFT code's place moved 7 barriers by 0.01 eV on average (0.3% of their size, and 0.02 eV at most), and 4 vacancies' formation energies by 0.01 eV on average (0.3% of their size, and 0.02 eV at most). The search can miss a lower path or form. Of 53 routes that a test searched again, twice as hard and with other potentials, 4 ended with a saddle or a resting form over 0.1 eV lower, and 2 with one that much higher, by up to 23% of the barrier. Binding energies are less sure in proportion. The denser mesh moved 7 of them by 0.03 eV on average (9% of their size, and 0.06 eV at most), and the larger cells moved 10 by 0.04 eV (10%, and 0.14 eV at most).", "host": {"name": "Nb₂N", "structure": "ε-Fe₂N type, a hexagonal metal with half its octahedral holes filled", "space_group": "P-31m (162)", "r²SCAN lattice constants, Å": [5.304, 5.304, 4.977], "r²SCAN bulk modulus, GPa": 270, "supercell": "108 sites, at least 11.72 Å from their images", "formation energy, eV per atom": {"r²SCAN": -1.05, "PBEsol": -1.07, "RPBE": -0.81, "optB86b-vdW": -1.05}, "r²SCAN mean Bader charges, e": {"Nb": 0.89, "N": -1.78}, "r²SCAN chemical potentials, in eV from the pure elements'": {"Nb-rich": {"Nb": 0.0, "N": -3.15}, "N-rich": {"Nb": -1.58, "N": 0.0}}}, "values": {"migration barrier, eV": {"r²SCAN": 3.11, "PBEsol": 3.19, "RPBE": 2.99, "optB86b-vdW": 3.08}, "vacancy's formation energy, eV": {"against pure Nb": {"r²SCAN": 2.93, "PBEsol": 3.18, "RPBE": 2.66, "optB86b-vdW": 3.1}, "Nb-rich": {"r²SCAN": 2.93, "PBEsol": 3.18, "RPBE": 2.66, "optB86b-vdW": 3.1}, "N-rich": {"r²SCAN": 1.35, "PBEsol": 1.58, "RPBE": 1.44, "optB86b-vdW": 1.52}}, "activation energy with equilibrium vacancies, eV": {"Nb-rich": {"r²SCAN": 6.03, "PBEsol": 6.35, "RPBE": 5.63, "optB86b-vdW": 6.16}, "N-rich": {"r²SCAN": 4.46, "PBEsol": 4.75, "RPBE": 4.41, "optB86b-vdW": 4.58}}, "binding energy of the lowest pair, eV": {"r²SCAN": 0.01, "PBEsol": 0.01, "RPBE": 0.02, "optB86b-vdW": 0.02}, "activation energy at a fixed concentration of vacancies, eV": {"r²SCAN": 3.1, "PBEsol": 3.17, "RPBE": 2.97, "optB86b-vdW": 3.06}, "r²SCAN binding energy of a pair 4.98 Å apart, partly with the quicker settings, eV": 0.0, "the path's highest hop that moves the guest": {"in which": "the guest moves 2.92 Å", "its top over the lowest pair, eV": {"r²SCAN": 2.77, "PBEsol": 2.79, "RPBE": 2.65, "optB86b-vdW": 2.72}}, "directions": "That barrier is for travel within the (0 0 1) plane or any equivalent. A vacancy that goes further than 5.5 Å from the guest wasn't tried, and might open more directions at that barrier.", "migration barrier in all three dimensions (an upper bound), eV": {"r²SCAN": 3.72, "PBEsol": 3.71, "RPBE": 3.56, "optB86b-vdW": 3.6}, "agreement": "r²SCAN, PBEsol, RPBE and optB86b-vdW put the migration barrier from 2.99 to 3.19 eV, a spread of 6% of r²SCAN's value."}, "rates": {"about": "Each is log₁₀ of a rate in s⁻¹, as ν exp(−E/kT) with that functional's energy. ν is 4.2 THz, the frequency in a sine-shaped well of the limiting hop's r²SCAN height, length and mass. That leaves out the entropy and the number of equivalent hops, which can add two or more decades, and an error of 0.1 eV is 0.75 decades at 400 °C.", "one pair's passages over the highest saddle": {"100 °C": {"r²SCAN": -29.4, "PBEsol": -30.4, "RPBE": -27.7, "optB86b-vdW": -29.0}, "400 °C": {"r²SCAN": -10.7, "PBEsol": -11.2, "RPBE": -9.7, "optB86b-vdW": -10.4}, "800 °C": {"r²SCAN": -2.0, "PBEsol": -2.3, "RPBE": -1.4, "optB86b-vdW": -1.8}}}, "the lowest form, in r²SCAN": {"form": "The guest is on a site of Nb, 0.09 Å from its centre. Empty site: Nb (3.0 Å from the guest).", "guest's nearest atoms' distances, Å": {"N": [2.16, 2.22, 2.23]}, "guest's Bader charge, e": 1.46, "guest's Bader volume, Å³": 14.0, "guest's moment, μB": 0.0, "relaxation volume, Å³": -0.8, "atoms around the guest (x y z from it, Å)": "N 1.73 -0.05 -1.30; N -0.93 1.58 1.26; N -0.98 -1.56 -1.25; Nb 2.59 -1.53 0.00; Nb 0.84 1.53 -2.44; Nb 0.81 -1.55 2.50; Nb 0.78 -1.57 -2.52; Nb -0.09 -3.08 0.02; Nb -1.85 0.00 2.48; Nb -0.02 3.11 -0.01; Nb 0.74 1.54 2.60; Nb -1.85 -0.01 -2.51; Nb -2.72 1.54 0.03; Nb -2.75 -1.53 -0.01"}, "the highest saddle, in r²SCAN": {"on a hop in which": "an atom of Nb moves 2.97 Å", "that atom's nearest atoms' distances, Å": {"N": [2.02, 2.39], "Nb": [2.58]}, "guest's nearest atoms' distances, Å": {"N": [2.18, 2.22, 2.25]}, "guest's Bader charge, e": 1.46, "guest's Bader volume, Å³": 13.9, "guest's moment, μB": 0.0, "relaxation volume, Å³": 2.1, "atoms around the guest (x y z from it, Å)": "N 1.77 0.01 -1.27; N -0.97 -1.54 -1.28; N -1.01 1.59 1.23; Nb 0.83 -1.52 2.44; Nb 2.53 1.67 -0.03; Nb 0.82 -1.47 -2.53; Nb 0.75 1.57 2.49; Nb -0.09 -3.05 0.00; Nb -1.88 0.04 2.45; Nb 0.81 1.58 -2.55; Nb -0.13 3.13 -0.01; Nb -2.75 -1.51 -0.04; Nb -1.86 0.01 -2.54; Nb -2.76 1.56 -0.03"}, "path": {"about": "Energies here are r²SCAN's with the quicker settings, over form A, which is the lowest with the final ones. These hops can be repeated without end, and each round advances the guest by 2.65 Å along [1 1 0] on average.", "forms": {"A": {"energy, eV": 0.0, "form": "The guest is on a site of Nb, 0.09 Å from its centre. Empty site: Nb (3.0 Å from the guest)."}, "B": {"energy, eV": 0.05, "form": "The guest is on a site of Nb, 0.07 Å from its centre. Empty site: Nb (3.0 Å from the guest)."}, "C": {"energy, eV": 0.03, "form": "The guest is on a site of Nb, 0.03 Å from its centre. Empty site: Nb (5.3 Å from the guest)."}, "D": {"energy, eV": 0.0, "form": "The guest is on a site of Nb, 0.02 Å from its centre. Empty site: Nb (5.3 Å from the guest)."}, "E": {"energy, eV": 0.03, "form": "The guest is on a site of Nb, 0.03 Å from its centre. Empty site: Nb (5.3 Å from the guest)."}, "F": {"energy, eV": 0.09, "form": "The guest is on a site of Nb, 0.01 Å from its centre. Empty site: Nb (4.3 Å from the guest)."}}, "hops": [{"from": "A", "to": "B", "in which": "the guest moves 2.92 Å", "top, eV": 2.74}, {"from": "B", "to": "C", "in which": "an atom of Nb moves 2.87 Å", "top, eV": 2.91}, {"from": "C", "to": "D", "in which": "an atom of Nb moves 2.89 Å", "top, eV": 2.88}, {"from": "D", "to": "C", "in which": "an atom of Nb moves 2.89 Å", "top, eV": 2.88}, {"from": "C", "to": "B", "in which": "an atom of Nb moves 2.87 Å", "top, eV": 2.91}, {"from": "B", "to": "E", "in which": "an atom of Nb moves 2.97 Å", "top, eV": 3.07}, {"from": "E", "to": "F", "in which": "an atom of Nb moves 2.89 Å", "top, eV": 2.98}, {"from": "F", "to": "A", "in which": "an atom of Nb moves 2.89 Å", "top, eV": 2.98}]}, "run_times": ["r²SCAN relaxation of the perfect supercell, in our DFT code (108 atoms): 61 s on 16 vCPUs (AMD EPYC).", "r²SCAN single points at the full cutoff, on the fine mesh with a search for lower electronic states, and on the coarse mesh, in our DFT code, 2 runs (107 to 108 atoms): 606 to 679 s each on 16 vCPUs (AMD EPYC).", "single points in PBEsol, RPBE, optB86b-vdW, in our DFT code, 2 runs (107 to 108 atoms): 134 to 146 s each on 8 vCPUs (AMD EPYC).", "relaxations of a reference crystal or molecule in each functional, in our DFT code, 8 runs (1 to 9 atoms): 7 to 87 s each on 8 vCPUs (AMD EPYC).", "a search for forms and paths with the learned potential PET-OMat-S 1.0, which only proposes structures (107 atoms): 835 s on 8 vCPUs (Intel Xeon).", "a stretch of the search for the lowest path, which is many r²SCAN relaxations and elastic bands, in our DFT code (107 atoms): 266 s on one H100.", "r²SCAN single points at the full cutoff, on the fine mesh with a search for lower electronic states, and on the coarse mesh, in our DFT code, 10 runs (107 to 108 atoms): 31 to 56 s each on one H100.", "single points in PBEsol, RPBE, optB86b-vdW, in our DFT code, 2 runs (107 to 108 atoms): 10 to 53 s each on one H100.", "a search for single sites' forms with the learned potential PET-OMat-S 1.0, which only proposes structures, 2 runs (107 to 108 atoms): 58 to 229 s each on 4 vCPUs (AMD EPYC, Intel Xeon).", "r²SCAN relaxations of one site, in our DFT code, 2 runs (107 to 108 atoms): 92 to 442 s each on 8 vCPUs (AMD EPYC, AMD EPYC 9755)."]}